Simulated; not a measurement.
{"formula": "Sr2LaPtO6", "space_group": "P2_1/c", "property": "magnetic moments under pressure", "method": {"name": "r²SCAN, from cells of slightly less and more volume with the shape and atoms relaxed, at 0 K", "program": "dft", "known_error": "In our tests of r²SCAN on three strongly magnetic metals, the net moment's fall with pressure was within 12% of the measured one in two of them, but three times too small in YFe₂, and in 29 crystals whose d ln m/d ln V was 1 or more, another meta-GGA found no magnetic order in half, and typically differed by a factor of two in the rest."}, "notes": ["The values leave out spin–orbit coupling.", "The remaining notes are on the crystal's structure and ground state.", "Without a U, r²SCAN can turn an insulating oxide or halide with moments into a metal.", "The magnetic orders were compared without spin–orbit coupling, which is strong on Pt, and can change which is lowest.", "r²SCAN can give a metal moments that are too large, or that the real one lacks, and can choose the wrong order."], "caution": "Some of these results are doubtful; see the notes after them.", "values": {"log_moment_slope_with_log_volume": 0.11, "hydrostatic_bulk_modulus_GPa": 133}, "structure": {"cell": {"a": 5.9, "b": 6.006, "c": 10.135, "beta": 124.49}, "sites": [["Sr", "4e", 0.2683, 0.0459, 0.7514], ["La", "2a", 0, 0, 0], ["Pt", "2d", 0.5, 0, 0.5], ["O", "4e", 0.1827, 0.0294, 0.2752], ["O", "4e", 0.2816, 0.6951, 0.0496], ["O", "4e", 0.3689, 0.2333, 0.0537]], "relaxed_in": "r²SCAN", "starting_structure": "a calculated one from the Alexandria database"}, "ground_state": {"method": "r²SCAN", "program": "dft", "energy_above_hull_meV_per_atom": 41, "magnetic_order": "ferromagnetic"}, "notes_on_the_results": {"notes": ["With 2% less and more volume (steps of 0.02 in ln V), and the shape and atoms relaxed, in the same magnetic order, the pressure changes by +2.77 and −2.53 GPa, which is a bulk modulus of 133 GPa. Each 1% of volume changes a by 0.34%, b by 0.31% and c by 0.32%, and the angles too.", "The integral of the spin density's size, which is 0.11 μB per atom, changes by −0.21% when squeezed and by +0.21% when stretched, so d ln m/d ln V is 0.11. The net moment doesn't change.", "Its elastic constants didn't settle whether the structure is mechanically stable, and these results are for it with its symmetry kept.", "The remaining notes are on the crystal's structure and ground state.", "Spin–orbit coupling takes the ground state's density of states at the Fermi level from 0.36 to 0.50 per eV per atom.", "Spin–orbit coupling takes the ground state's largest spin moment from 0.35 to 0.21 μB."]}, "run_times": {"this_property": ["r²SCAN relaxation in a fixed cell, 9 runs (20 atoms, 280 k-points, spin-polarised): from 42 s (1 step) to 93 s (5 steps) on 16 vCPUs (AMD EPYC), summing to 11 min."]}}